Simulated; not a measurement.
{"formula": "FeRh2Ir", "space_group": "I4/mmm", "property": "Mössbauer parameters", "of": {"nucleus": "193Ir"}, "method": {"name": "r²SCAN", "program": "dft", "known_error": "These runs use the DFT code's usual PAW data, as the ground state did."}, "notes": ["The hyperfine field rests on the calculated magnetic order, leaves out its orbital and dipolar parts, which can be as large, and isn't given as a value. It has hardly been tested at this nucleus, and may be several times off.", "Spin–orbit coupling is left out, which can move the gradients at and beside Ir. In our tests it moved some heavy elements' by next to nothing, and Bi's in Bi₂Se₃ by over half.", "The gradients are those of the magnetic state, whose order, uneven filling of the orbitals or slight distortion can give a site a gradient or an asymmetry that the structure's symmetry forbids.", "A range runs over a site's atoms, which the magnetic state makes differ.", "The remaining notes are on the crystal's structure and ground state.", "r²SCAN puts the magnetic metals Cr, Fe and Co too low in energy beside many of their compounds, so one that has been made can seem unstable, most of all where that element is among its competing phases.", "r²SCAN can give a metal moments that are too large, or that the real one lacks, and can choose the wrong order."], "caution": "The crystal's structure or ground state is in some doubt; see the notes after the results.", "values": {"sites": {"Ir": {"isomer_shift_mm_per_s": {"from": 0.62, "to": 0.68}, "quadrupole_splitting_mm_per_s": {"from": -0.54, "to": -0.28}, "Vzz_1e21_V_per_m2": {"from": -3.47, "to": -1.84}, "asymmetry": {"from": 0.11, "to": 0.32}, "Vzz_axis": "along c", "contact_hyperfine_field_T": null}}}, "structure": {"cell": {"a": 3.779, "c": 7.585}, "sites": [["Fe", "2a", 0, 0, 0], ["Rh", "4d", 0, 0.5, 0.25], ["Ir", "2b", 0, 0, 0.5]], "relaxed_in": "r²SCAN", "starting_structure": "a calculated one from the Alexandria database"}, "ground_state": {"method": "r²SCAN", "program": "dft", "energy_above_hull_meV_per_atom": 20, "magnetic_order": "antiferromagnetic"}, "notes_on_the_results": {"notes": ["The parameters are for atoms at rest. Velocities are for the γ ray of 73 keV. The splitting has the sign of eQVzz, for the ground level's tabulated quadrupole moment Q of +751 mb (Stone, IAEA, INDC(NDS)-0833, 2021).", "At Ir the calculation gives a contact hyperfine field of size 0.0 to 74.8 T.", "By Löwdin's projections in the DFT code, Ir's d orbitals hold 7.94 electrons, and dxy + dx²−y² − (dxz + dyz)/2 − dz² is +0.07, with z along the axis of Vzz. These counts move charge from anions to cations, so they compare only between sites with like neighbours, and to about 0.03 electron. A positive imbalance makes Vzz more positive, but uneven p orbitals, which aren't counted, often outweigh it.", "The isomer shift is against Ir metal, from the density at the nucleus by a straight line that is fitted to the measured shifts of 7 sites. So few sites make the known error itself unsure, and five of them are complex ions, which we calculated in salts of our own choice.", "The remaining notes are on the crystal's structure and ground state.", "A non-collinear magnetic order, of which none was calculated, is likely to be lower.", "In its magnetic order, a distortion shifts atoms by up to 0.01 Å, which is averaged out in the structure that is given."]}, "run_times": {"this_property": ["r²SCAN single point with electric field gradients (16 atoms, 960 k-points, spin-polarised): 9.4 min on 16 vCPUs (Intel Xeon).", "r²SCAN single point with electric field gradients on a coarser k-mesh as a check (16 atoms, 432 k-points, spin-polarised): 2.0 min on 16 vCPUs (Intel Xeon).", "r²SCAN single point (16 atoms, 1,200 k-points, spin-polarised): 2.5 min on 16 vCPUs (AMD EPYC).", "Together these used 3.7 vCPU-hours."]}}